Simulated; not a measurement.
{"formula": "NaNp2F9", "space_group": "Pnma", "property": "magnetic ground state among collinear orders", "method": {"name": "r²SCAN", "program": "dft", "known_error": "On compounds of Ce, Yb and the actinides in our tests, it told rightly whether a magnet has a net moment or is an antiferromagnet in 29 of 41, and gave moments to 30 of 43 that have no magnetic order."}, "notes": ["The moments are spins alone, and a site's is that within a sphere whose radius is about 0.4 of its atom's shortest bond.", "The values with spin–orbit coupling rest on a further run, with no atom moved and the spins started along c. All the others leave it out. A small change in an actinide's spin doesn't show that the coupling matters little.", "A partly filled 5f shell has several states in r²SCAN, and a calculation can end in one that is up to 0.1 eV per atom above the lowest, with another gap and another ranking of the magnetic orders.", "The moments on neptunium are the spins alone, without the orbital moment, which opposes the spin and is usually as large or larger. The real moments on neptunium, and their order, may be quite different, or they may vanish.", "r²SCAN puts the filled 5f levels of neptunium too high and the empty ones too low, so the real gap may be much wider than r²SCAN's, as it was by 1.5 to 2 eV in our tests of three dioxides.", "With spin–orbit coupling a gap in r²SCAN is usually too narrow, so it needn't be nearer the real one than the gap without."], "caution": "Some of these results are doubtful; see the notes after them.", "structure": {"cell": {"a": 8.678, "b": 11.163, "c": 6.864}, "sites": [["Na", "4c", 0.1128, 0.25, 0.213], ["Np", "8d", 0.167, 0.0486, 0.6692], ["F", "4c", 0.1664, 0.25, 0.659], ["F", "8d", 0.0044, 0.6049, 0.5781], ["F", "8d", 0.0742, 0.5775, 0.2039], ["F", "8d", 0.1993, 0.1028, 0.9854], ["F", "8d", 0.216, 0.6103, 0.8627]], "relaxed_in": "r²SCAN", "starting_structure": "a measured one from the Crystallography Open Database"}, "values": {"magnetic_order": "ferromagnetic", "kind_of_order_is_decided_in_this_method": false, "net_moment_μB_per_formula_unit": 6.0, "magnetisation_T": 0.42, "site_moments_μB": {"Np": 2.63}, "with_spin_orbit": {"sizes_of_spin_moments_μB": {"Np": 2.5}, "net_spin_moment_μB_per_formula_unit": 5.74}, "without_it_on_the_same_k_points": {"sizes_of_spin_moments_μB": {"Np": 2.63}, "net_spin_moment_μB_per_formula_unit": 6.0}, "list_of_orders": [{"order": "parallel spins", "energy_meV_per_magnetic_atom": 0}, {"order": "spins opposed in all of the Np–Np pairs at 3.87 Å, none at 4.48 Å and none at 4.50 Å", "energy_meV_per_magnetic_atom": 0.0}, {"order": "spins opposed in 1/3 of the Np–Np pairs at 3.87 Å, half at 4.48 Å and none at 4.50 Å", "energy_meV_per_magnetic_atom": 0.4}, {"order": "spins opposed in half of the Np–Np pairs at 3.87 Å, half at 4.48 Å and none at 4.50 Å", "energy_meV_per_magnetic_atom": 0.6}, {"order": "spins opposed in 2/3 of the Np–Np pairs at 3.87 Å, all at 4.48 Å and all at 4.50 Å", "energy_meV_per_magnetic_atom": 2.1}]}, "ground_state": {"method": "r²SCAN", "program": "dft", "energy_above_hull_meV_per_atom": 0}, "notes_on_the_results": {"notes": ["By their coarse meshes of k-points, the list's energies can be several meV off.", "The crystal's relaxation moved far from the starting structure.", "The magnetic order is undecided, since the lowest states are too close to rank with confidence. One of them has opposed spins and no net moment, and the values are for another. The pairs that F bridges at over 140° are Np–F–Np at 4.48 Å (157°) and 4.50 Å (176°).", "This is the lowest state found from 37 collinear starts. The list's distances and energies, per Np, are from rougher runs with fewer k-points, on the structure relaxed from parallel spins. With the full k-points, and relaxed only where that promised a gain, the best other state lies within 0.1 meV per Np of it. The gap depends on the order: in r²SCAN and on the same k-points, another state, with opposed spins and no net moment, has a gap that is 0.15 eV wider. In the rougher runs, an opposed order at +0.7 meV per Np has a gap in r²SCAN that is 0.21 eV wider than parallel spins'. The list leaves out further states, from +0.7 up.", "The ground state's band edges weren't searched for again with spin–orbit coupling, so its gap with that may be too wide."]}}